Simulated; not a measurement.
{"formula": "VOBr", "space_group": "Pmmn", "property": "relaxed structure and formation energy", "method": {"name": "r²SCAN+U+rVV10 (U = 1 eV on V)", "program": "dft", "known_error": "On oxides and halides with a U in our tests, it missed measured formation enthalpies by 0.03 eV per atom and volumes by 2% on average. Its competing phases and elements may have used any of our builds. Put on one zero, their energies agreed within 0.13 meV per atom in nine of ten, but about one magnetic run in fifty ended in another state."}, "notes": ["The hull is built from a list of measured and predicted phases of these elements, in the same method. Most of those were relaxed by a learned potential and then loosely by DFT, which in a few left the potential's cell as it was.", "The energies of the metals with a U, and of O₂, F₂ and Cl₂, each have a shift that is fitted to measured formation enthalpies.", "The formation energy is relative to V's fitted energy, O₂'s fitted energy and solid Br₂.", "Our list of phases has no other structure of this formula, so none was compared.", "Its gap is called direct or indirect in the zone of the magnetic cell, which is twice as large as the crystal's primitive cell and folds its bands.", "In our tests on oxides, the gap in r²SCAN with a U missed measured ones by 0.5 eV on average, and was about as often too wide as too narrow.", "r²SCAN+U+rVV10 can choose the wrong magnetic order, or give one to a crystal that really has none."], "caution": "Some of these results are doubtful; see the notes after them.", "structure": {"origin_choice": 2, "cell": {"a": 3.418, "b": 3.759, "c": 8.42}, "sites": [["V", "2a", 0.25, 0.25, 0.1069], ["O", "2b", 0.25, 0.75, 0.0401], ["Br", "2b", 0.25, 0.75, 0.6731]], "relaxed_in": "r²SCAN+U+rVV10 (U = 1 eV on V)", "before_relaxation": {"source": "a measured one from the Crystallography Open Database", "space_group": "Pmmn", "origin_choice": 2, "cell": {"a": 3.38, "b": 3.775, "c": 8.425}, "sites": [["V", "2a", 0.25, 0.25, 0.104], ["O", "2b", 0.25, 0.75, 0.037], ["Br", "2b", 0.25, 0.75, 0.672]]}}, "values": {"formation_energy_eV_per_atom": -1.874, "energy_above_hull_meV_per_atom": 0, "band_gap_eV": 1.44, "gap_is_direct": false, "least_direct_gap_eV": 1.51, "density_g_per_cm3": 4.51, "volume_Å3_per_atom": 18.03, "magnetic_order": "antiferromagnetic", "kind_of_order_is_decided_in_this_method": true, "net_moment_μB_per_formula_unit": 0.0, "dimensions_of_bonding": 2, "is_polar": false, "nearest_neighbours_Å": {"V–O": 1.96, "V–Br": 2.52}, "neighbours": {"V": "4 O (2 at 1.96 and 2 at 2.11 Å) and 2 Br at 2.52 Å", "O": "4 V (2 at 1.96 and 2 at 2.11 Å)", "Br": "2 V at 2.52 Å (85° apart)"}, "shortest_distances_of_other_pairs_Å": {"V–V": 3.11}, "lowest_mixture_of_other_formulas": [{"formula": "V2O3", "space_group": "C2/c", "share_of_atoms": 0.556, "formation_energy_eV_per_atom": -2.526, "structure_is_from": "the Materials Project"}, {"formula": "VBr3", "space_group": "P-1", "share_of_atoms": 0.444, "formation_energy_eV_per_atom": -1.048, "structure_is_by_analogy": true}], "energy_above_that_mixture_meV_per_atom": -4}, "measured": ["Measured at an unlisted temperature: a = 3.380 Å, b = 3.775 Å and c = 8.425 Å (Comptes Rendus Hebdomadaires des Seances de l'Academie des Sciences, Serie C, Sciences Chimiques 268, 167, 1969; COD 1537583). The relaxed volume is 0.6% larger. In the measured cell, the relaxed fractional coordinates put every atom within 0.03 Å of its measured place.", "Measured: density 4.53 g/cm³ (X-ray density).", "Measured: volume 17.92 Å³/atom (diffraction)."], "notes_on_the_results": {"notes": ["DFT reaches this structure both by itself and after a learned potential has taken the relaxation's first steps. No distortion of lower symmetry was looked for, except any that an order of spins or orbitals brings, so the crystal may be unstable against one.", "Through its 4 O and 2 Br, V shares edges with 6 V, and corners with 2 V (V–O–V 147°).", "The strongest bonds, judged by their lengths, form layers, and the shortest contact between those is Br–Br at 3.87 Å.", "The relaxed crystal is itself among the listed phases, one from the Materials Project, and the Materials Project or the COD lists a sample in its space group.", "In its magnetic order, a distortion strains the crystal by up to 0.4%, which is averaged out in the structure that is given.", "Occupations of the d shells' natural orbitals, out of 1 for each spin, with U = 1 eV on V: V, majority 0.99 × 2, 0.26, 0.25, 0.15 and minority 0.21 × 2, 0.11, 0.08, 0.07.", "The electrons with a U may settle in several states, and this is the lowest that a search found in this cell."]}, "run_times": {"relaxation_and_ground_state": ["r²SCAN+U+rVV10 single point, 16 runs: from 6 s (6 atoms, 168 k-points, light settings) to 16 s (6 atoms, 384 k-points, spin-polarised) on 4 vCPUs (AMD EPYC), summing to 2.6 min.", "r²SCAN+U+rVV10 single point, 5 runs (spin-polarised, light settings): from 5 s (12 atoms, 84 k-points) to 12 s (24 atoms, 48 k-points) on 16 vCPUs (AMD EPYC), summing to 43 s.", "r²SCAN+U+rVV10 search for the lowest filling of the orbitals, 3 runs (spin-polarised, light settings): from 10 s (12 atoms, 12 k-points) to 19 s (6 atoms, 30 k-points) on 4 vCPUs (AMD EPYC), summing to 47 s.", "r²SCAN+U+rVV10 relaxation, 2 runs (6 atoms, spin-polarised): 11 s (80 k-points, 4 steps) and 19 s (72 k-points, 8 steps) on 4 vCPUs (AMD EPYC).", "r²SCAN+U+rVV10 relaxation, 5 runs (spin-polarised): from 7 s (6 atoms, 168 k-points, 2 steps) to 11 s (12 atoms, 192 k-points, 2 steps) on 16 vCPUs (AMD EPYC), summing to 46 s.", "r²SCAN+U+rVV10 single point with band energies, 3 runs (12 atoms, 192 k-points, spin-polarised): from 10 s (bands at 20 k-points) to 17 s (bands at 101 k-points) on 16 vCPUs (AMD EPYC), summing to 41 s.", "Together these used 50 vCPU-minutes."]}}